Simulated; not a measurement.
{"formula": "PbO2", "space_group": "P2_1/m", "property": "band gap", "method": {"name": "HSE06, without phonons or spin–orbit coupling, but for the values that name the coupling", "program": "dft", "known_error": "We have no test on such magnets, and in our tests on 44 magnetic insulators of 3d metals HSE06 missed the measured gap by 0.7 eV on average."}, "notes": ["HSE06's band edges were sought on its k-mesh, at points where the ground state's bands lie at or near their edges, and where its own levels pointed to a narrower gap. So a place that symmetry doesn't fix is usually taken from those bands, and is only rough.", "That is with the moments along c, and is only an estimate, since a magnet's band edges may be other states in the two methods.", "Coordinates of k are in the reciprocal axes of the conventional cell.", "The remaining notes are on the crystal's structure and ground state.", "r²SCAN+rVV10 can choose the wrong magnetic order, or give one to a crystal that really has none."], "structure": {"cell": {"a": 7.422, "b": 5.659, "c": 7.804, "beta": 112.05}, "sites": [["Pb", "2e", 0.1328, 0.25, 0.0331], ["Pb", "2e", 0.6525, 0.25, 0.15], ["Pb", "2e", 0.6878, 0.25, 0.6828], ["O", "2e", 0.066, 0.25, 0.5204], ["O", "2e", 0.2319, 0.25, 0.631], ["O", "4f", 0.0443, 0.5117, 0.1909], ["O", "4f", 0.3738, 0.0005, 0.0993]], "relaxed_in": "r²SCAN+rVV10", "starting_structure": "a calculated one from the Alexandria database"}, "values": {"band_gap_eV": 2.3, "gap_type": "indirect", "valence_top_at": "near k = (0.5, 0.17, 0)", "conduction_bottom_at": "zone-boundary point k = (0.5, 0, −0.5)", "least_direct_gap_eV": 2.36, "least_direct_gap_at": "near k = (0.44, 0.14, −0.01)", "band_gap_with_spin_orbit_eV": 2.34, "sizes_of_the_largest_moments_within_atomic_spheres_μB": {"O": 0.6}}, "measured": ["Measured on PbO2 (β, P42/mnm): optical gap 1.7 eV."], "ground_state": {"method": "r²SCAN+rVV10", "program": "dft", "energy_above_hull_meV_per_atom": 147, "band_gap_eV": 1.29, "band_gap_with_spin_orbit_eV": 1.33, "magnetic_order": "antiferromagnetic"}, "notes_on_the_results": {"notes": ["The gap with spin–orbit coupling is HSE06's, plus the 0.04 eV that the coupling adds to the gap in r²SCAN+rVV10 on this structure.", "The remaining notes are on the crystal's structure and ground state.", "The crystal lies 147 meV per atom above another structure of this formula, a measured one (COD 9009091) in space group Pbcn."]}, "run_times": {"this_property": ["HSE06 single point with band energies (18 atoms, 24 k-points, bands at 7 k-points, spin-polarised): 97 s on 16 vCPUs (Intel Xeon)."]}}